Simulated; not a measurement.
{"property": "formation energy and charge levels of a defect in a 2D semiconductor or insulator", "host": "monolayer HfSe₂ (1T)", "formula": "HfSe2", "defect": "Au on a site of Hf", "symbol": "Au_Hf", "series": ["Atoms on a site of Hf, in monolayer HfSe₂, with what is put in changing", "Monolayers with Au on the site of a cation, with the host changing"], "method": "Plane-wave PAW DFT in our DFT code, on a free-standing monolayer that repeats only in its plane, with no symmetry and no vibrations. r²SCAN+rVV10 made 66 rough relaxations in a cell of 36 sites at one k-point, from different sites, remade bonds, random moves and net spins, and from the lowest neutral shapes among 120 relaxations in a learned potential. The search had no starts from the learned potential PET-MAD. In 3,051 other cases its starts gave a neutral form over 0.1 eV (4% of a typical gap) below the other first starts' in 1.0%, and such a form of another defect in 2.4%. That test covered only neutral states. r²SCAN+rVV10 relaxed the lowest few at each charge in the main cell of 108 sites at Γ, and HSE06, which has no dispersion here, relaxed the lowest few of those, and each charge's shape at the next. r²SCAN+rVV10 also tried HSE06's lowest. rev-vdW-DF2 relaxed only r²SCAN+rVV10's lowest, or failing that HSE06's. Each of these three functionals has its own lattice, which is held. Forces were brought under 0.025 eV/Å. The charges from −2 to +2 were tried. The screened hybrid is a single point on HSE06's structure. It is r²SCAN with a share of exact exchange that follows the sheet's calculated screening, from 8% at short range to 100% at long range. Spin–orbit coupling is only in the values that name it, which are single points with any moment along the normal. Each listed charge's lowest state in the main cell was tested by our DFT code's search for lower electronic states. A charged cell is corrected to a lone defect by our own form of the dielectric-slab correction (after Komsa and others, Phys. Rev. X 4, 031044), with r²SCAN+rVV10's static polarisabilities and the far atoms' potentials.", "lab_check_and_known_error": "This kind missed its lab check for levels, sites and ionisation energies, and passed it for the type of doping. The levels were measured by tunnelling in Mo and W dichalcogenides on substrates, while these sheets are free, and are themselves uncertain by 0.1 to 0.35 eV. With spin–orbit shifts added, HSE06's one-electron levels missed 21 measured depths by 0.30 eV on average (14% of the gap, against a mark of 10%), mostly by being shallower, and ordered 87% of clearly different pairs rightly. Its charge transition levels missed 12 by 0.29 eV (15%), the screened hybrid's by 0.27 (14%), and both ordered only 55% rightly. HSE06 had the measured type of doping in 24 of 26 cases, and the site, shape or spin in 10 of 14, some of them measured on thicker crystals, and two hosts' ionisation energies missed by 3% on average. Before doubtful measurements were set aside those were 25 of 29, 10 of 15 and, for three hosts, 6%. No formation energy was checked against a measurement. In r²SCAN+rVV10, and mostly in Mo and W dichalcogenides, a cell about twice as large moved formation energies and levels by 0.02 eV on average (under 1% of the mean energy or gap), though a shallow carrier's can move by 0.2. In that functional VASP repeated 49 formation energies to 0.02 eV on average (0.7% of their mean size), and 99 levels to under 0.01 eV (0.3% of the gap). In 59 cases from across this kind, a search with three times the starts found an HSE06 state that was over 0.1 eV lower (4% of a typical gap) at 10 of 195 charges, by up to 0.85 eV, though at none in a Mo or W dichalcogenide.", "definitions": "A defect counts as named while its guests stay near their sites and no other atom leaves its own by most of a bond. Other defects of the same atoms, such as swaps, weren't searched in full. Charge transition levels are thermodynamic, between the lowest shapes and spins found at each charge, and include the weakly screened energy of charging a sheet in vacuum. Of the band gaps, only the screened hybrid's and G₀W₀'s have that energy too, so a level just beyond another method's edge (a negative depth) can be inside a free sheet's gap. The screened hybrid's depths can be a few tenths of an eV too large, as its gap is mostly wider than G₀W₀'s and lacks spin–orbit coupling. A substrate or a dielectric would narrow the gap, and make donors and acceptors shallower. A carrier spreads over the cell if its mean weight on the outer half of the atoms is over 60% of that on all. A charge that is only such a carrier isn't counted, and a method that doesn't hold a charge has no value for its levels. A defect that is positive at mid-gap acts as a donor, and one that is negative as an acceptor, while a neutral one may still be a deep trap. There two charges are given where a level lies within 0.1 eV, and a neutral defect's spread carrier counts as given up. The screening length is 2π times the in-plane polarisability. One-electron levels are Kohn–Sham eigenvalues above that method's valence band, aligned by the far atoms with no charge correction. They're among the ten bands on either side of the last filled one, less those that spread over the cell. Without spin or spin–orbit coupling each holds two electrons. HSE06's solid reservoirs have r²SCAN+rVV10's cells, which are scaled to its own minimum unless they hold layers, chains or molecules. In a limit that is rich in one of the host's elements, the monolayer sets the other's, and no further compound is considered. A method in which the monolayer is unstable against its elements has no such limits. Heights count from the bent sheet, and nearest atoms are in Å from the defect's middle, with z along the normal. Moments are Hirshfeld's. A small v is a vacancy.", "notes": ["Au_Hf(0) ended with another shape in rev-vdW-DF2 than it started with.", "At the charge +2, r²SCAN+rVV10 didn't hold a further hole at the defect.", "In the screened hybrid the charge -2 is stable over less than 0.15 eV, which is within the method's error."], "host_values": {"lattice_constants_Å": {"HSE06": [3.771], "r²SCAN+rVV10": [3.755], "rev-vdW-DF2": [3.75]}, "bonds_in_HSE06_Å": {"Hf–Se": [2.68]}, "band_gap_eV": {"HSE06": 1.36, "screened hybrid": 2.06, "r²SCAN+rVV10": 0.95, "rev-vdW-DF2": 0.57, "r²SCAN+rVV10 with spin–orbit coupling": 0.78, "G₀W₀ from r²SCAN, on HSE06's structure": 2.03}, "valence_band_from_the_vacuum_eV": {"HSE06": -6.14, "screened hybrid": -6.49, "r²SCAN+rVV10": -5.9, "rev-vdW-DF2": -5.69, "r²SCAN+rVV10 with spin–orbit coupling": -5.71}, "static_screening_length_in_r²SCAN+rVV10_Å": 133.8, "formation_energy_eV_per_formula_unit": {"HSE06": -4.65, "r²SCAN+rVV10": -4.4, "rev-vdW-DF2": -3.82}}, "formation_energy_when_neutral_eV": {"caution": "Some of these results are doubtful; see the notes after them.", "from fcc Au and hcp Hf": {"HSE06": 5.9, "r²SCAN+rVV10": 5.79, "rev-vdW-DF2": 4.95}, "on the two limits": "They are lower bounds, since a guest's own compounds with the host's elements may form first, which can raise them by several eV.", "Hf-rich, with Au from fcc Au": {"HSE06": 5.9, "r²SCAN+rVV10": 5.79, "rev-vdW-DF2": 4.95}, "Se-rich, with Au from fcc Au": {"HSE06": 1.25, "r²SCAN+rVV10": 1.39, "rev-vdW-DF2": 1.13}, "notes_on_the_results": {"caution": ["In rev-vdW-DF2 a carrier spreads over the cell, unlike in HSE06."]}}, "charge_with_the_Fermi_level_at_mid_gap": {"HSE06": "-1", "screened hybrid": "-1", "r²SCAN+rVV10": "-1", "rev-vdW-DF2": "-1"}, "charges_stable_within_the_gap": {"HSE06": [1, 0, -1], "screened hybrid": [1, 0, -1, -2]}, "charge_transition_levels": [{"transition": "(+1/0)", "caution": "Some of these results are doubtful; see the notes after them.", "from_the_vacuum_eV": {"HSE06": -5.96, "screened hybrid": -6.01, "r²SCAN+rVV10": -5.93, "rev-vdW-DF2": -6.07, "r²SCAN+rVV10 with spin–orbit coupling": -5.89}, "above_the_valence_band_eV": {"HSE06": 0.17, "screened hybrid": 0.48, "r²SCAN+rVV10": -0.03, "rev-vdW-DF2": -0.38, "r²SCAN+rVV10 with spin–orbit coupling": -0.18}, "below_the_conduction_band_eV": {"HSE06": 1.19, "screened hybrid": 1.57, "r²SCAN+rVV10": 0.98, "rev-vdW-DF2": 0.95, "r²SCAN+rVV10 with spin–orbit coupling": 0.96}, "notes_on_the_results": {"caution": ["In rev-vdW-DF2 a carrier spreads over the cell, unlike in HSE06."]}}, {"transition": "(0/-1)", "caution": "Some of these results are doubtful; see the notes after them.", "from_the_vacuum_eV": {"HSE06": -5.84, "screened hybrid": -5.84, "r²SCAN+rVV10": -5.72, "rev-vdW-DF2": -5.52, "r²SCAN+rVV10 with spin–orbit coupling": -5.69}, "above_the_valence_band_eV": {"HSE06": 0.3, "screened hybrid": 0.65, "r²SCAN+rVV10": 0.18, "rev-vdW-DF2": 0.17, "r²SCAN+rVV10 with spin–orbit coupling": 0.02}, "below_the_conduction_band_eV": {"HSE06": 1.06, "screened hybrid": 1.4, "r²SCAN+rVV10": 0.78, "rev-vdW-DF2": 0.4, "r²SCAN+rVV10 with spin–orbit coupling": 0.76}, "notes_on_the_results": {"caution": ["In rev-vdW-DF2 a carrier spreads over the cell, unlike in HSE06."]}}, {"transition": "(-1/-2)", "from_the_vacuum_eV": {"HSE06": -4.54, "screened hybrid": -4.58, "r²SCAN+rVV10": -4.55, "rev-vdW-DF2": -4.63, "r²SCAN+rVV10 with spin–orbit coupling": -4.53}, "above_the_valence_band_eV": {"HSE06": 1.6, "screened hybrid": 1.91, "r²SCAN+rVV10": 1.35, "rev-vdW-DF2": 1.07, "r²SCAN+rVV10 with spin–orbit coupling": 1.19}, "below_the_conduction_band_eV": {"HSE06": -0.24, "screened hybrid": 0.15, "r²SCAN+rVV10": -0.39, "rev-vdW-DF2": -0.5, "r²SCAN+rVV10 with spin–orbit coupling": -0.41}}], "agreement_of_the_methods": "HSE06, r²SCAN+rVV10 and rev-vdW-DF2 agree on the sign of the formation energy from the elements, and span 0.95 eV, or 16% of the largest. HSE06, screened hybrid, r²SCAN+rVV10 and rev-vdW-DF2 agree on its charge at mid-gap. From the vacuum, the 4 functionals' (+1/0) levels span 0.14 eV, or 10% of HSE06's gap. From the vacuum, the 4 functionals' (0/-1) levels span 0.32 eV, or 23% of HSE06's gap. From the vacuum, the 4 functionals' (-1/-2) levels span 0.09 eV, or 7% of HSE06's gap.", "states": [{"charge": 1, "method": "HSE06", "net_spin_μB": 0, "structure": "One Au lies on a site of Hf, with 6 Se at 2.57 Å.", "Bader_charges_e": ["Au +0.18"], "one_electron_levels_in_the_gap_eV": {"HSE06": ["0.83 (×2): empty, 66% on Se, 17% on Au, 17% on Hf"], "r²SCAN+rVV10 with spin–orbit coupling": ["0.19 (×2): empty", "0.23 (×2): empty"]}, "charge_correction_eV": 0.45, "nearest_atoms": ["Au 0.00 0.00 0.00", "Se 1.80 1.04 -1.50", "Se 0.00 -2.08 -1.50", "Se 1.80 -1.04 1.50", "Se 0.00 2.08 1.51", "Se -1.80 -1.04 1.51", "Se -1.80 1.04 -1.50", "Hf -1.90 3.30 0.00", "Hf -3.81 0.00 0.00", "Hf 1.91 3.30 0.00", "Hf -1.91 -3.30 0.00", "Hf 1.91 -3.30 0.00", "Hf 3.81 0.00 0.00"]}, {"charge": 0, "method": "HSE06", "net_spin_μB": 1, "structure": "One Au lies on a site of Hf, with 6 Se at 2.56 (×4) and 2.85 (×2) Å.", "largest_moments_μB": ["Se 0.28", "Se 0.28", "Au 0.18"], "Bader_charges_e": ["Au +0.18"], "one_electron_levels_in_the_gap_eV": {"HSE06": ["1.08: up, empty, 61% on Se, 21% on Hf, 18% on Au", "0.70: down, empty, 67% on Se, 17% on Au, 16% on Hf", "1.15: down, empty, 58% on Se, 25% on Hf, 16% on Au"], "r²SCAN+rVV10 with spin–orbit coupling": ["0.16: empty", "0.45: empty", "0.52: empty"]}, "nearest_atoms": ["Au 0.00 0.00 0.00", "Se -0.05 -2.09 -1.47", "Se -1.84 1.00 -1.47", "Se 0.05 2.09 1.47", "Se 1.84 -1.00 1.47", "Se 1.96 1.13 -1.73", "Se -1.96 -1.13 1.74", "Hf -1.87 3.24 0.00", "Hf 1.87 -3.24 0.00", "Hf 3.76 0.04 -0.15", "Hf 1.91 3.24 -0.15", "Hf -3.76 -0.03 0.15", "Hf -1.91 -3.24 0.15"], "next_states_found": [{"higher_by_eV": {"HSE06": 0.09}, "net_spin_μB": 1, "structure": "One Au lies on a site of Hf, with 4 Se at 2.53 Å and 2 Hf at 3.67 Å. From it, that site's other neighbours are 2 Se at 3.22 Å. The sheet bends by 0.3 Å across the cell."}, {"higher_by_eV": {"HSE06": 0.57}, "net_spin_μB": 3, "structure": "One Au lies on a site of Hf, with 6 Se at 2.71 (×3) and 2.73 (×3) Å and 6 Hf at 3.70 Å."}]}, {"charge": -1, "method": "HSE06", "net_spin_μB": 0, "structure": "One Au lies on a site of Hf, with 4 Se at 2.53 Å and 2 Hf at 3.67 Å. From it, that site's other neighbours are 2 Se at 3.23 Å. The sheet bends by 0.4 Å across the cell.", "Bader_charges_e": ["Au +0.16"], "one_electron_levels_in_the_gap_eV": {"HSE06": [], "r²SCAN+rVV10 with spin–orbit coupling": []}, "charge_correction_eV": 0.44, "nearest_atoms": ["Au 0.00 0.00 0.01", "Se -0.15 -2.11 -1.38", "Se 0.15 2.11 1.39", "Se 1.91 -0.92 1.39", "Se -1.90 0.92 -1.38", "Se 2.16 1.25 -2.04", "Se -2.16 -1.25 2.05", "Hf -1.83 3.18 0.00", "Hf 1.84 -3.18 0.00", "Hf -3.74 -0.09 0.40", "Hf 3.74 0.09 -0.39", "Hf 1.95 3.19 -0.39", "Hf -1.94 -3.19 0.40"]}, {"charge": -2, "method": "HSE06", "net_spin_μB": 1, "structure": "One Au lies 0.17 Å along the normal and 0.41 Å sideways from a site of Hf, with 5 Se at 2.67 (×2), 2.71 (×2) and 2.76 Å and 4 Hf at 3.32 (×2) and 3.64 (×2) Å. From it, that site's other neighbours are 1 Se at 3.52 Å. The sheet bends by 0.2 Å across the cell.", "largest_moments_μB": ["Au 0.24", "Se 0.16", "Se 0.16", "Se 0.16", "Se 0.16"], "Bader_charges_e": ["Au +0.09"], "one_electron_levels_in_the_gap_eV": {"HSE06": ["0.51: up, filled, 70% on Se, 19% on Au, 11% on Hf"], "r²SCAN+rVV10 with spin–orbit coupling": ["0.34: filled", "0.76: empty"]}, "charge_correction_eV": 1.79, "nearest_atoms": ["Au 0.00 0.00 -0.16", "Se -0.46 -2.34 -1.43", "Se -2.26 0.78 -1.43", "Se -0.24 2.03 1.55", "Se 1.64 -1.22 1.56", "Se 1.83 1.06 -1.94", "Se -2.48 -1.43 1.89", "Hf 3.32 -0.16 -0.19", "Hf 1.52 2.95 -0.19", "Hf -2.17 2.92 0.03", "Hf 1.45 -3.34 0.03", "Hf -2.26 -3.37 0.26", "Hf -4.06 -0.27 0.26"], "next_states_found": [{"higher_by_eV": {"HSE06": 0.02}, "net_spin_μB": 1, "structure": "One Au lies on a site of Hf, with 4 Se at 2.66 Å and 6 Hf at 3.60 (×2), 3.70 (×2) and 3.72 (×2) Å. From it, that site's other neighbours are 2 Se at 3.14 and 3.16 Å. The sheet bends by 0.2 Å across the cell."}]}], "lowest_neutral_shapes_of_the_search": [{"method": "r²SCAN+rVV10, roughly, in the small cell", "above_the_lowest_eV": 0.0, "net_spin_μB": 1, "structure": "One Au lies on a site of Hf, with 6 Se at 2.58 (×4) and 2.83 (×2) Å and 2 Hf at 3.72 Å."}, {"method": "r²SCAN+rVV10, roughly, in the small cell", "above_the_lowest_eV": 1.39, "net_spin_μB": 1, "structure": "One Au lies 1.12 Å along the normal and 1.03 Å sideways from a site of Hf, with 4 Se at 2.45, 2.48, 2.74 and 2.83 Å and 2 Hf at 3.02 Å. From it, that site's other neighbours are 2 Se at 3.35 and 4.20 Å. Of the host's atoms, these have drawn together: Se–Se from 3.79 to 2.42 Å. The sheet bends by 0.2 Å across the cell."}], "run_times": ["r²SCAN+rVV10 single point in our DFT code (36 atoms): 17 s on 4 vCPUs (AMD EPYC).", "r²SCAN+rVV10 rough relaxations of the search, up to eight in turn, in our DFT code, 16 runs (36 atoms): 84 to 1,409 s each on 4 vCPUs (AMD EPYC 9755).", "relaxations with a learned potential, and not DFT (36 atoms): 5 s on one shared H100.", "r²SCAN+rVV10 single point in our DFT code, 6 runs (108 atoms): 53 to 260 s each on 16 vCPUs (AMD EPYC, AMD EPYC 9755, Intel Xeon 6975P-C).", "r²SCAN+rVV10 relaxation in our DFT code, 8 runs (108 atoms): 236 to 628 s each on 16 vCPUs (AMD EPYC 9755, Intel Xeon 6975P-C).", "HSE06 single point in our DFT code (108 atoms): 14 s on one H200.", "HSE06 relaxation in our DFT code, 11 runs (108 atoms): 14 to 33 s each on one H100.", "HSE06 search for a lower electronic state in our DFT code, 6 runs (108 atoms): 44 to 72 s each on one H100.", "r²SCAN+rVV10 search for a lower electronic state in our DFT code, 5 runs (108 atoms): 621 to 1,613 s each on 16 vCPUs (AMD EPYC 9755).", "screened hybrid single point in our DFT code (108 atoms): 35 s on one H200.", "screened hybrid single point with a search for a lower electronic state in our DFT code, 4 runs (108 atoms): 67 to 130 s each on one H100.", "rev-vdW-DF2 single point in our DFT code (108 atoms): 38 s on 16 vCPUs (AMD EPYC).", "rev-vdW-DF2 relaxation with a search for a lower electronic state in our DFT code, 4 runs (108 atoms): 185 to 1,044 s each on 16 vCPUs (AMD EPYC 9755).", "r²SCAN+rVV10 spin–orbit single point in our DFT code (108 atoms): 21 s on one H100.", "r²SCAN+rVV10 spin–orbit single point with a search for a lower electronic state in our DFT code, 4 runs (108 atoms): 26 to 50 s each on one H100."]}